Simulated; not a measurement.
{"formula": "Nb6PdAu", "space_group": "Cmmm", "property": "orbital make-up of the electronic states", "method": {"name": "r²SCAN, with Löwdin's projections of the states", "program": "our DFT code", "known_error": "In our tests on 61 crystals, our DFT code and VASP agreed within 0.05 eV on a centre and 1 point on a share nine times in ten, but another choice of orbitals often changes a share by 10 to 60% of itself, and typically moves a centre by 0.1 eV, or by 0.3 for an early metal's d and 0.7 for a metal's p."}, "notes": ["Our DFT code projects the states on free atoms' orbitals, made orthogonal by Löwdin's method, and our own script averages over energy, so counts and shares are approximate.", "A shell's centre is the mean energy of the middle 80% of its filled states, over all its element's atoms, and its marks are the means around their 10% and 90% points. Its count includes its share of the bonds, so a formally empty shell has one too.", "Energies are from the Fermi level, and states are counted down to −12 eV, or −17 for Nb 4d. A shell may have gaps between its marks, so its centre is a mean and needn't be a level. Weight in a distant band can pull a mark far out, and the centre too.", "Densities of states are of both spins, and are converged to about 5%, except beside narrow peaks and in dips. Those at the Fermi level are averaged over about 0.1 eV, so beside a steep edge they take in its tail.", "The rest of the states lies in shells that aren't named, such as most elements' outer s, or in no orbital, as between the atoms. Most metals' empty p shells aren't projected on, so their neighbours' counts and shares take in part of that weight.", "These states are calculated without spin–orbit coupling, which would split Au 5d."], "structure": {"cell": {"a": 6.9, "b": 8.996, "c": 4.489}, "sites": [["Nb", "4e", 0.25, 0.25, 0], ["Nb", "4h", 0.242, 0, 0.5], ["Nb", "4j", 0, 0.2522, 0.5], ["Pd", "2a", 0, 0, 0], ["Au", "2b", 0.5, 0, 0]], "relaxed_in": "r²SCAN", "starting_structure": "a calculated one from the Alexandria database"}, "values": {"filled_shells": {"Nb 4d": {"electrons_per_atom": 4.2, "centre_eV": -1.97, "lower_mark_eV": -4.7, "upper_mark_eV": -0.4}, "Pd 4d": {"electrons_per_atom": 9.1, "centre_eV": -3.92, "lower_mark_eV": -4.6, "upper_mark_eV": -1.9}, "Au 5d": {"electrons_per_atom": 9.4, "centre_eV": -5.61, "lower_mark_eV": -6.0, "upper_mark_eV": -3.6}}, "states_at_the_fermi_level_per_eV_per_atom": 0.89, "mean_states_per_eV_per_atom_in_ranges_from_the_fermi_level": {"−1.5 to 0 eV": 1.13, "−0.3 to 0 eV": 0.94, "0 to 0.3 eV": 1.0, "0 to 1.5 eV": 0.83}, "shares_at_the_fermi_level_percent": {"Nb 4d": 78, "Pd 4d": 7, "Au 5d": 3, "the rest": 12}, "states_at_the_fermi_level_per_eV_per_atom_of_its_element": {"Nb 4d": 0.93, "Pd 4d": 0.5, "Au 5d": 0.2}}, "ground_state": {"method": "r²SCAN", "program": "our DFT code", "energy_above_hull_meV_per_atom": 87, "magnetic_order": "none"}, "notes_on_the_results": {"notes": ["Within 1.5 eV of the Fermi level the density of states, per eV and atom and averaged over about 0.1 eV, is highest (1.35) at −1.10 eV. It stays above half of that from −2.63 to +1.33 eV, which reaches beyond those 1.5 eV. Within 1.5 eV of the Fermi level it is lowest (0.58) at the upper end of that range.", "The remaining notes are on the crystal's structure and ground state.", "Another structure of this formula, one built by analogy with a form of Nb₆PtAu, in space group Pm-3, lies 68 meV per atom below the crystal."]}, "run_times": {"this_property": ["Our DFT code, r²SCAN single point with density of states (8 atoms, 392 k-points, 2,160-point k-mesh for the density of states): 25 s on 16 vCPUs (Intel Xeon)."]}}